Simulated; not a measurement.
{"formula": "Ge5Si11", "space_group": "P1", "property": "point defect", "of": {"defect": "N on Ge's site", "site": ["Ge", "1a", 0.0026, 0.8747, 0.3741]}, "method": {"name": "r²SCAN supercell at one k-point, searched from several starting structures in PBEsol, corrected for its size, and set against HSE06's band edges", "program": "VASP 6.6.1, with our DFT code for the band edges and the permittivity, and pydefect 0.10.1 for the correction", "known_error": "Twenty donors' levels were 0.15 eV from measured ones on average, but the seven deeper than 0.1 eV were 0.4 off and the worst 1.4; formation energies were 0.5 eV off for Schottky and Frenkel pairs, nearly all in halides, and a like calculation of neutral oxygen vacancies was 0.8 eV off."}, "notes": ["N₂ is taken as no richer than at 1000 K and 1 bar, and all else is at 0 K."], "caution": "Some of these results are doubtful; see the notes after them.", "structure": {"cell": {"a": 6.746, "b": 10.303, "c": 10.304, "alpha": 81.78, "beta": 83.73, "gamma": 70.9}, "sites": [["Ge", "1a", 0, 0, 0], ["Ge", "1a", 0.0012, 0.2508, 0.2502], ["Ge", "1a", 0.0026, 0.8747, 0.3741], ["Ge", "1a", 0.3693, 0.6746, 0.7389], ["Ge", "1a", 0.3714, 0.4253, 0.4812], ["Ge", "1a", 0.3719, 0.0438, 0.6136], ["Ge", "1a", 0.4946, 0.4347, 0.6924], ["Ge", "1a", 0.5025, 0.1852, 0.4356], ["Ge", "1a", 0.8723, 0.7317, 0.5513], ["Ge", "1a", 0.8784, 0.3564, 0.674], ["Si", "1a", 0.0007, 0.6251, 0.1264], ["Si", "1a", 0.0001, 0.375, 0.8794], ["Si", "1a", 0.3711, 0.2931, 0.8656], ["Si", "1a", 0.3738, 0.547, 0.1103], ["Si", "1a", 0.3793, 0.17, 0.2312], ["Si", "1a", 0.3799, 0.7965, 0.3584], ["Si", "1a", 0.379, 0.9192, 0.9876], ["Si", "1a", 0.4967, 0.8105, 0.562], ["Si", "1a", 0.4994, 0.3132, 0.0637], ["Si", "1a", 0.4984, 0.0608, 0.8182], ["Si", "1a", 0.5018, 0.9369, 0.188], ["Si", "1a", 0.502, 0.5654, 0.3093], ["Si", "1a", 0.5016, 0.6868, 0.9424], ["Si", "1a", 0.8707, 0.2367, 0.0467], ["Si", "1a", 0.8692, 0.9836, 0.7971], ["Si", "1a", 0.8729, 0.8577, 0.1716], ["Si", "1a", 0.8732, 0.4874, 0.2966], ["Si", "1a", 0.874, 0.608, 0.9261], ["Si", "1a", 0.878, 0.1089, 0.4239], ["Si", "1a", 0.9922, 0.7503, 0.7564], ["Si", "1a", 0.9958, 0.4991, 0.4983], ["Si", "1a", 0.9956, 0.1209, 0.6269]], "relaxed_in": "r²SCAN", "starting_structure": "a calculated one from the Open Quantum Materials Database"}, "values": {"host_band_gap_eV": 1.08, "stable_charges": [1, 0, -1], "transition_levels": [{"charges": "+1/0", "above_valence_band_eV": 0.02, "below_conduction_band_eV": 1.06}, {"charges": "0/-1", "above_valence_band_eV": 0.68, "below_conduction_band_eV": 0.4}], "formation_energy_with_fermi_level_at_valence_band_top_eV": {"+1": 3.49, "0": 3.5, "-1": 4.18}, "formation_energy_with_fermi_level_in_mid_gap_eV": 3.5, "growth_for_these_energies": {"favours_the_defect": "most", "chemical_potentials_from_elements_at_0_K_eV": {"N": -2.25, "Ge": 0.0}, "in_equilibrium_with": ["the phases into which the crystal would decompose, in its place", "elemental Si", "solid Si₃N₄ from the Materials Project"]}, "unpaired_electrons": {"+1": 0, "0": 1, "-1": 0}, "capture_of_a_carrier": {"charge_before": -1, "captures": "hole", "zero_phonon_line_eV": 0.68, "relaxation_energy_eV": 0.26, "mean_phonon_energy_meV": 27, "huang_rhys_factor": 9.7, "classical_barrier_to_nonradiative_capture_eV": 0.16, "emission_peak_if_radiative_eV": 0.41, "emission_width_at_300_K_eV": 0.29}}, "ground_state": {"method": "r²SCAN", "program": "our DFT code", "energy_above_hull_meV_per_atom": 7, "magnetic_order": "none"}, "notes_on_the_results": {"notes": ["Charges from +1 to −1 were calculated, in a supercell of 64 atoms whose images lie 10.3 Å apart. There, at one mean-value k-point, away from Γ, VASP relaxed eleven defect structures with PBEsol, and then, with r²SCAN, the best at each charge that the defect held. A relaxation stops, often at its first step in the second functional, once it is predicted to gain under 4 meV more in the first or 8 meV in the second, and that gain is counted. One that runs out of steps may have up to 50 meV left. The size correction (after Kumagai and Oba) uses a static permittivity of 12.6 to 12.7 by axis. Of three sites it is on the one that is lowest at a charge of +1, by 0.08 and 0.28 eV in PBEsol. Its other charges were started only there, and on another site its levels may differ. Of the ten sites that Ge has, only three were calculated.", "Aligned by the mean electrostatic potential, HSE06's valence-band top lies 0.22 eV below r²SCAN's, and its conduction-band bottom 0.11 eV above r²SCAN's, whose gap is 0.75 eV with the supercell's settings. Unless it is said below, a deep level stays put while those edges move, so its depth changes by that edge's shift.", "At a charge of +1, it has 3 Si at 1.95 to 1.98 Å and 1 Ge at 2.33 Å, where Ge had 3 Si at 2.40 Å and 1 Ge at 2.45 Å. At a charge of 0, with one unpaired electron and 58% of the atoms' spin on one Ge, it has 3 Si at 1.85 Å, where Ge had 3 Si at 2.40 Å and 1 Ge at 2.45 Å (of which 1 Ge is now 3.17 Å away), and lies 0.6 Å off the site. At a charge of −1, it has 3 Si at 1.83 Å, where Ge had 3 Si at 2.40 Å and 1 Ge at 2.45 Å (of which 1 Ge is now 3.10 Å away), and lies 0.8 Å off the site.", "These energies put the crystal 7 meV per atom above its competing phases of other formulas, which is within the functional's error, so it is taken as level with them, which narrows the chemical potentials' range or fixes them.", "At a charge of −1 the defect can capture a hole from the valence-band top, which frees 0.68 eV. The atoms then move, by 2.9 amu^½ Å in mass-weighted distance, and give 0.26 eV to phonons, so the emission peaks at 0.41 eV. By the forces that set off that motion, the phonons' mean energy is 27 meV, and so the Huang–Rhys factor is 9.7. That makes the band 0.20 eV wide at half its height in the cold, and 0.29 eV at 300 K. The two states' parabolas cross 0.16 eV up, which is the classical barrier to capture without light. Any error in HSE06's gap passes into these energies. Stiff modes rule the phonons' mean energy, so the Huang–Rhys factor is a lower bound. In our tests in GaN, this method's emission peaks were 0.15 to 0.9 eV too low.", "The level (+1/0) lies inside r²SCAN's own valence band, and would leave the gap if it moved with that edge to HSE06's. The level (+1/0) lies so near the valence-band top that the charge +1 may not be stable. Only the nearest neighbours are listed, so longer bonds may be left out.", "The remaining notes are on the crystal's structure and ground state.", "At its size, the gap in r²SCAN is typically 20 to 40% too narrow, by our tests, and can be under half the real one."]}, "run_times": {"this_property": ["Our DFT code, r²SCAN single point (32 atoms, 18 k-points): 14 s on 16 vCPUs (AMD EPYC).", "Our DFT code, HSE06 single point with band energies (32 atoms, 16 k-points, bands at 7 k-points): 7.6 min on 32 vCPUs (AMD EPYC).", "Our DFT code, r²SCAN single point with band energies (32 atoms, 32 k-points, bands at 4 k-points): 20 s on 16 vCPUs (AMD EPYC).", "Our DFT code, r²SCAN DFPT Γ-point phonons, permittivity and Born charges with their ground state (32 atoms, 40 k-points, 105-point k-mesh for the density and further k-points of its own for the field's response): 24 min on 16 vCPUs (AMD EPYC).", "pydefect, finite-size charge corrections, 11 runs: 2 to 3 s each on 4 vCPUs (AMD EPYC), summing to 23 s.", "Its runs, timed or not, include those on the perfect crystal, and any on an element, but not those behind its hull of competing phases."]}}